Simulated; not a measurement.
{"formula": "Ag2Ti4O9", "space_group": "C2/m", "property": "point defect", "of": {"defect": "Ti vacancy", "site": ["Ti", "4i", 0.3017, 0, 0.6085]}, "method": {"name": "HSE06 supercell at one k-point, with the atoms held where r²SCAN left them after a search in PBEsol, and corrected for its size", "program": "VASP 6.6.1, with our DFT code for the band gap and the permittivities, and pydefect 0.10.1 for the correction", "known_error": "This sort of defect wasn't checked systematically, but donors' levels deeper than 0.1 eV were 0.3 eV from measured ones on average, and anion vacancies' 0.5 eV; it binds localised holes less deeply than our study in r²SCAN, by up to 2 eV in the widest gaps."}, "notes": ["The remaining notes are on the crystal's structure and ground state.", "r²SCAN puts Cu's and Ag's filled d levels too high, so such a compound's gap is typically 0.8 to 1.5 eV too narrow, and can close."], "caution": "Some of these results are doubtful; see the notes after them.", "values": {"stable_charges": null, "transition_levels": null}, "structure": {"cell": {"a": 17.558, "b": 3.721, "c": 12.132, "beta": 110.05}, "sites": [["Ag", "4i", 0.0187, 0, 0.38], ["Ag", "4i", 0.0599, 0, 0.1582], ["Ti", "4i", 0.2564, 0, 0.8363], ["Ti", "4i", 0.3017, 0, 0.6085], ["Ti", "4i", 0.3454, 0, 0.3818], ["Ti", "4i", 0.3854, 0, 0.1441], ["O", "4i", 0.144, 0, 0.8439], ["O", "4i", 0.1873, 0, 0.6333], ["O", "4i", 0.229, 0, 0.421], ["O", "4i", 0.2708, 0, 0.2058], ["O", "4i", 0.3189, 0, 0.9815], ["O", "4i", 0.3437, 0, 0.7662], ["O", "4i", 0.3881, 0, 0.5505], ["O", "4i", 0.4306, 0, 0.3348], ["O", "4i", 0.4813, 0, 0.136]], "relaxed_in": "r²SCAN", "starting_structure": "a calculated one from the Materials Cloud three-dimensional crystals database, as copied in the data set Massive Atomic Diversity"}, "ground_state": {"method": "r²SCAN", "program": "our DFT code", "energy_above_hull_meV_per_atom": 20, "magnetic_order": "none"}, "notes_on_the_results": {"notes": ["Charges from +2 to −4 were calculated, in a supercell of 90 atoms whose images lie 10.4 Å apart. There, at one mean-value k-point, away from Γ, VASP relaxed 51 defect structures with PBEsol, and then, with r²SCAN, the best at each charge that the defect held. A relaxation stops, often at its first step in the second functional, once it is predicted to gain under 4 meV more in the first or 8 meV in the second, and that gain is counted. One that runs out of steps may have up to 50 meV left. The size correction (after Kumagai and Oba) uses a static permittivity of 14 to 24 by axis. Of three sites it is on the one that is lowest at a charge of −4, by 0.31 and 3.02 eV in PBEsol. Its other charges were started only there, and on another site its levels may differ. Of the four sites that Ti has, only three were calculated.", "VASP then ran HSE06 on eight of the defect's structures and on the perfect cell, with the atoms held. Those are the states that were stable in r²SCAN or might become so, and the hybrid hasn't tested any other charge. The valence-band top is the perfect cell's highest level, moved by r²SCAN's step from its k-point to the true top, and the gap of 3.2 eV is HSE06's by our DFT code.", "Its levels in HSE06 aren't settled, since not every run finished soundly.", "Counting from the valence-band top, the study from r²SCAN's energies, in the same gap, has (+2/0) not settled; (0/−1) not settled; (−1/−2) not settled; (−2/−3) unsettled at 0.56 eV; (−3/−4) at 1.42 eV. That study's energy at a charge of −3 isn't plain r²SCAN's, whose self-interaction tends to spread a carrier. The trapped hole's energy is taken from its orbital, as calculated in the same structure without that carrier. Not all of that study's levels are settled.", "These further numbers aren't settled. By HSE06's own states, at +2, +1, 0, −1, −3 and −4, (+1/−1) lies 0.21 eV above the valence-band top, (−1/−3) lies 0.38 eV above the valence-band top and (−3/−4) lies 1.12 eV above the valence-band top."]}, "run_times": {"this_property": ["Our DFT code, r²SCAN single point (30 atoms, 36 k-points): 17 s on 4 vCPUs (Intel Xeon 6975P-C).", "Our DFT code, HSE06 single point with band energies (30 atoms, 36 k-points, bands at 2 k-points): 4.6 min on 16 vCPUs (AMD EPYC).", "Our DFT code, r²SCAN single point with band energies (30 atoms, 60 k-points, bands at 4 k-points): 12 s on 16 vCPUs (AMD EPYC).", "Our DFT code, r²SCAN DFPT Γ-point phonons, permittivity and Born charges with their ground state (30 atoms, 60 k-points, further k-points of its own for the field's response): 2.0 min on 16 vCPUs (AMD EPYC).", "pydefect, finite-size charge corrections, 55 runs: 2 to 4 s each on 4 vCPUs, summing to 2.2 min.", "Its runs, timed or not, include those on the perfect crystal, and the semilocal search for the defect's structures."]}}